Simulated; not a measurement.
{"formula": "LiY5Mo2O12", "space_group": "Cm", "property": "altermagnetism and spin splitting", "method": {"name": "r²SCAN+U (U = 2.7 eV on Mo)", "program": "dft", "known_error": "Its classing of a given order agreed with a second analysis for all 137 antiferromagnets in our tests, so it is as sure as the calculated order and structure."}, "notes": ["These values belong to the calculated collinear order, which may well not be the real one, and another order would have others.", "In the calculated order, spins are opposed in all of the Mo–Mo pairs at 2.67 Å and in none at 3.13 Å. The real crystal's pattern can be another.", "The remaining notes are on the crystal's structure and ground state.", "The gap in r²SCAN+U may be too narrow, but a U on Mo or W can also open a gap in a crystal that is really a metal.", "r²SCAN+U can choose the wrong magnetic order, or give one to a crystal that really has none."], "caution": "The crystal's structure or ground state is in some doubt; see the notes after the results.", "values": {"is_altermagnet": false, "largest_spin_moment_within_a_sphere_μB": 0.92, "best_other_order_less_best_altermagnet_meV_per_magnetic_atom": -1.8}, "structure": {"cell": {"a": 12.374, "b": 5.803, "c": 7.472, "beta": 107.23}, "sites": [["Li", "2a", 0.002, 0, 0.0045], ["Y", "2a", 0.1529, 0, 0.7745], ["Y", "2a", 0.1648, 0, 0.3245], ["Y", "2a", 0.5376, 0, 0.4962], ["Y", "2a", 0.536, 0, 0.9649], ["Y", "2a", 0.8408, 0, 0.6315], ["Mo", "4b", 0.3421, 0.27, 0.1376], ["O", "2a", 0.3454, 0, 0.9566], ["O", "2a", 0.3476, 0, 0.331], ["O", "2a", 0.8408, 0, 0.3339], ["O", "2a", 0.846, 0, 0.9278], ["O", "4b", 0.0109, 0.247, 0.2072], ["O", "4b", 0.1764, 0.234, 0.0465], ["O", "4b", 0.1879, 0.2506, 0.5606], ["O", "4b", 0.4988, 0.2538, 0.7162]], "relaxed_in": "r²SCAN+U (U = 2.7 eV on Mo)", "starting_structure": "a calculated one from the Materials Project"}, "ground_state": {"method": "r²SCAN+U", "program": "dft", "energy_above_hull_meV_per_atom": 47, "magnetic_order": "antiferromagnetic"}, "notes_on_the_results": {"notes": ["It isn't an altermagnet, since a translation takes one spin's atoms to the other's, which makes the two spins' bands the same at every k-point. Of the orders that were searched, the best altermagnet lies 1.8 meV per Mo higher.", "The remaining notes are on the crystal's structure and ground state.", "The crystal lies 47 meV per atom above another structure of this formula, one from the Materials Project in space group P-1.", "A U works against bonds between atoms of Mo or W, and favours moments in their place: in our tests with r²SCAN, it removed the pairs of MoO₂'s measured structure, and took the real La₂Mo₂O₇ from 9 to 67 meV per atom above the hull. This crystal has such bonds, so its energy above the hull is probably too high. Here such atoms have moments and lie near enough to bond, so those moments, the structure and any gap may be false."]}}